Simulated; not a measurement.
{"formula": "TiPd2Au", "space_group": "Pmmn", "property": "optical response and colour of a metal", "method": {"name": "r²SCAN", "program": "dft", "known_error": "In our tests on 21 metals, its reflectance near 633 nm missed the measured one by 4 percentage points in the median, but by 19 to 28 in copper, TiN and AuAl₂, and in an earlier test by 38 in VN."}, "notes": ["The spectrum is that of independent particles, without local fields or spin–orbit coupling. The free electrons' damping isn't calculated, but taken as 0.1 eV. The transitions between bands are smeared by 0.1 eV, and their lifetimes, which would smooth peaks and dips, are left out.", "A reflectance is a flat surface's at normal incidence, and the colour is that of its mirror reflection in daylight. They and ε are means over polarisations. The film is free-standing and has that mean ε, and the sunlight is AM1.5G. The sphere is far smaller than the wavelength, and a value for a range is a mean over photon energy. The dip is the lowest clear local minimum from 390 to 750 nm, and its place is only rough.", "r²SCAN puts the filled d bands of Au too high, so any transitions from them begin too low, in a true metal by some tenths of an eV.", "The lowest plasmon is taken as the first energy at which ε₁ rises through zero with an ε₂ under 2, or under 5 if that zero is sharp."], "values": {"unscreened_plasma_energy_of_free_electrons_eV": 4.03, "least_unscreened_plasma_energy_over_polarisations_eV": 3.12, "polarisation_of_plasmon_and_onset": "along b", "lowest_plasmon_eV": null, "interband_onset_eV": null, "reflectance_percent": {"450 nm": 54, "550 nm": 54, "633 nm": 59, "650 nm": 60}, "permittivity_at_633_nm": {"ε1": 2.3, "ε2": 30}, "dip_in_reflectance": {"wavelength_nm": 530, "reflectance_percent": 53}, "interband_ε2": {"0.5 eV": 30, "0.75 eV": 26, "1 eV": 21, "1.25 eV": 23, "1.5 eV": 32, "2 eV": 28, "3 eV": 31, "5 eV": 6.4}, "colour_CIELAB": {"L*": 79, "a*": 3, "b*": 0, "C*": 3}, "sunlight_absorbed_by_an_opaque_piece_percent": 43, "daylight_through_a_10_nm_film_percent": 18, "width_of_hyperbolic_range_eV": 0.0, "absorption_of_a_small_sphere_in_water_um2_per_um3": {"400 to 700 nm": 9.4, "700 to 1350 nm": 3.5}, "mean_interband_ε2_from_800_to_2500_nm": 25}, "structure": {"origin_choice": 2, "cell": {"a": 4.594, "b": 5.565, "c": 4.838}, "sites": [["Ti", "2a", 0.25, 0.25, 0.1654], ["Pd", "4e", 0.25, 0.0003, 0.6682], ["Au", "2b", 0.25, 0.75, 0.1644]], "relaxed_in": "r²SCAN", "starting_structure": "a calculated one from the Alexandria database"}, "ground_state": {"method": "r²SCAN", "program": "dft", "energy_above_hull_meV_per_atom": 5, "magnetic_order": "none"}, "notes_on_the_results": {"notes": ["The free electrons' plasma energy is 4.03 eV (4.4 along a, 4.4 along b and 3.1 along c). The plasmon is given for light polarised along b, where the crystal conducts best. That polarisation's ε₁ first rises through zero at 0.66 eV, but with an ε₂ of 27 that is too damped to count as a plasmon. That polarisation has no plasmon up to 24 eV.", "Up to 8 eV, the mean ε₂ of the transitions between bands has local peaks of 34 at 1.7 eV and 31 at 3.0 eV. For light polarised along b, the ε₂ of the transitions between bands is already over 1 at 0.3 eV, the lowest energy that is looked at, so no onset is given.", "At 633 nm, by axis, ε is 1.2 + 35i along a, −0.49 + 23i along b and 6.2 + 33i along c. Depending on the polarisation, it reflects 62% along a, 56% along b and 59% along c, a contrast of 5 points by the unrounded values.", "The absorption of a small sphere of it in water has no strong, clear peak between 0.5 and 5 eV, but rises to 82 μm² per μm³ by 5 eV. The sphere's plasmon needs ε₁ near −3.5 and a small ε₂.", "From 0.67 eV to 0.99 eV, ε₁ is negative for one polarisation and positive for another, and that is the widest of several such stretches. But to count as hyperbolic it has to be larger in size than ε₂ in both, and no such range is 0.05 eV wide. Within that stretch it comes nearest at 0.80 eV, where ε is −9.7 + 30i along a, 10 + 32i along b and 3.0 + 22i along c."]}, "run_times": {"this_property": ["r²SCAN single point with independent-particle optics (8 atoms, 490 k-points, 245-point k-mesh for the optics, 138 bands, k·p interpolation between the k-points): 1.7 min on 4 vCPUs (AMD EPYC)."]}}